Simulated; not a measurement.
{"formula": "Ca2Ir4CuGe3", "space_group": "P-4m2", "property": "electric field gradients and quadrupole couplings", "method": {"name": "r²SCAN", "program": "dft", "known_error": "These runs use's own PAW data, which differ from the ground state's."}, "notes": ["The gradients are for atoms at rest. Vzz is the tensor's principal value of largest size. A coupling is the size of eQVzz/h, for the isotope's tabulated quadrupole moment Q (Stone, IAEA, INDC(NDS)-0833, 2021). A site's number counts its element's sites in the structure's order.", "Spin–orbit coupling is left out, which can move the gradients at and beside Ir. In our tests it moved some heavy elements' by next to nothing, and Bi's in Bi₂Se₃ by over half."], "caution": "Some of these results are doubtful; see the notes after them.", "structure": {"cell": {"a": 4.158, "c": 10.184}, "sites": [["Ca", "2g", 0, 0.5, 0.2551], ["Ir", "1a", 0, 0, 0], ["Ir", "1b", 0.5, 0.5, 0], ["Ir", "2g", 0, 0.5, 0.6332], ["Cu", "1c", 0.5, 0.5, 0.5], ["Ge", "1d", 0, 0, 0.5], ["Ge", "2g", 0, 0.5, 0.87]], "relaxed_in": "r²SCAN", "starting_structure": "a calculated one from the Alexandria database"}, "values": {"sites": {"Ca": {"Vzz_1e21_V_per_m2": 0.89, "asymmetry": 0.38, "isotope": "43Ca", "quadrupole_coupling_size_MHz": 0.875, "highest_NQR_line_MHz": 0.185}, "Ir1": {"Vzz_1e21_V_per_m2": 21.2, "asymmetry": 0.0, "Vzz_axis": "along c", "isotope": "191Ir", "quadrupole_coupling_size_MHz": 419, "highest_NQR_line_MHz": 209}, "Ir2": {"Vzz_1e21_V_per_m2": 20.9, "asymmetry": 0.0, "Vzz_axis": "along c", "isotope": "191Ir", "quadrupole_coupling_size_MHz": 413, "highest_NQR_line_MHz": 206}, "Ir3": {"Vzz_1e21_V_per_m2": -14.7, "asymmetry": 0.46, "Vzz_axis": "along c (towards a neighbouring Ge)", "isotope": "191Ir", "quadrupole_coupling_size_MHz": 290, "highest_NQR_line_MHz": 150}, "Cu": {"Vzz_1e21_V_per_m2": -1.86, "asymmetry": 0.0, "isotope": "63Cu", "quadrupole_coupling_size_MHz": 9.9, "highest_NQR_line_MHz": 4.95}, "Ge1": {"Vzz_1e21_V_per_m2": -1.9, "asymmetry": 0.0, "isotope": "73Ge", "quadrupole_coupling_size_MHz": 9.01, "highest_NQR_line_MHz": 1.5}, "Ge2": {"Vzz_1e21_V_per_m2": -6.38, "asymmetry": 0.03, "isotope": "73Ge", "quadrupole_coupling_size_MHz": 30.2, "highest_NQR_line_MHz": 5.04}}}, "ground_state": {"method": "r²SCAN", "program": "dft", "energy_above_hull_meV_per_atom": 35, "magnetic_order": "none"}, "notes_on_the_results": {"notes": ["By Löwdin's projections in the DFT code, Ir1's d orbitals hold 8.13 electrons, and dxy + dx²−y² − (dxz + dyz)/2 − dz² is −0.20, with z along the axis of Vzz; Ir2's d orbitals hold 8.14 electrons, and dxy + dx²−y² − (dxz + dyz)/2 − dz² is −0.24, with z along the axis of Vzz; Ir3's d orbitals hold 8.28 electrons, and dxy + dx²−y² − (dxz + dyz)/2 − dz² is +0.11, with z along the axis of Vzz. These counts move charge from anions to cations, so they compare only between sites with like neighbours, and to about 0.03 electron. A positive imbalance makes Vzz more positive, but uneven p orbitals, which aren't counted, often outweigh it.", "The gradient at Ir1, Ir2 and Ir3 is less sure than the known error says.", "At Ca, Cu, Ge1 and Ge2, a coarser mesh of k-points may change the gradient by up to a quarter, or by 0.04 × 10²¹ V/m² where it is small."]}, "run_times": {"this_property": ["r²SCAN single point with electric field gradients (10 atoms, 2,250 k-points): 3.0 min on 4 vCPUs (Intel Xeon).", "r²SCAN single point with electric field gradients on a coarser k-mesh as a check (10 atoms, 1,024 k-points): 85 s on 4 vCPUs (Intel Xeon).", "r²SCAN single point (10 atoms, 486 k-points): 53 s on 4 vCPUs (Intel Xeon).", "Together these used 21 vCPU-minutes."]}}